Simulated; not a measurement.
{"formula": "KCoF3", "space_group": "Pm-3m", "property": "relaxed structure and ground state", "method": {"name": "r²SCANh", "program": "dft", "in_general": "The crystal is relaxed with density functional theory in a plane-wave PAW code, using r²SCANh, a hybrid of r²SCAN with a tenth of exact exchange, with spin. DFT starts from a learned potential's guess (PET-MAD or PET-OMat) where that lies near the starting structure, and from the starting structure too where the guess goes far. A few collinear magnetic orders are tried wherever a moment survives, and the relaxation keeps the starting symmetry unless such an order lowers it. All this is at 0 K, for perfectly ordered crystals, without zero-point energy, spin–orbit coupling, a Hubbard U or long-range dispersion forces. Here r²SCAN relaxes each crystal first and searches its magnetic orders. r²SCANh then relaxes it again on a coarser k-mesh, and its energy is corrected to the usual mesh by the change that r²SCAN shows between the two. That leaves an error of about 2 meV per atom in an insulator, and up to 20 in a metal. Where both functionals give a crystal no moments and a gap of over 0.15 eV, and r²SCAN shows that the coarser mesh displaces its structure, that is corrected in the same way.", "caveats": ["The hcp Co that was compared keeps the crystal's symmetry. In our tests in HSE06, a state of its d orbitals with lower symmetry lay up to 0.11 eV per atom below that, though still above fcc Co."]}, "notes": ["The hcp Co that was compared keeps the crystal's symmetry. In our tests in HSE06, a state of its d orbitals with lower symmetry lay up to 0.11 eV per atom below that, though still above fcc Co."], "caution": "Some of these results are doubtful; see the notes after them.", "structure": {"cell": {"a": 4.048}, "sites": [["K", "1a", 0, 0, 0], ["Co", "1b", 0.5, 0.5, 0.5], ["F", "3c", 0, 0.5, 0.5]], "relaxed_in": "r²SCANh", "starting_structure": "a measured one from the Crystallography Open Database", "before_relaxation": {"space_group": "Pm-3m", "cell": {"a": 4.071}, "sites": [["K", "1a", 0, 0, 0], ["Co", "1b", 0.5, 0.5, 0.5], ["F", "3c", 0, 0.5, 0.5]]}}, "values": {"volume_Å3_per_atom": 13.27, "density_g_per_cm3": 3.88, "formation_energy_eV_per_atom": -2.787, "band_gap_eV": 3.79, "least_direct_gap_eV": 3.82, "magnetic_order": "antiferromagnetic", "net_spin_moment_μB_per_formula_unit": 0.0, "largest_atomic_spin_moment_μB": 2.62}, "measured": ["Measured at an unlisted temperature: a = 4.071 Å (Knox, Acta Crystallographica 14, 583, 1961; COD 2310428). The relaxed volume is 1.7% smaller."], "notes_on_the_results": {"notes": ["Relaxed KCoF₃: space group Pm-3m, 5 atoms in the primitive cell, 13.27 Å³ per atom, 3.88 g/cm³", "Neighbours: K has 12 F at 2.86 Å [KF₁₂ cuboctahedron]. Co has 6 F at 2.02 Å [CoF₆ octahedron]. F has 2 Co at 2.02 Å (180° apart) and 4 K at 2.86 Å. The shortest K–Co distance is 3.51 Å.", "Formation energy: −2.787 eV per atom, from bcc K (space group Im-3m), ferromagnetic fcc Co (space group Fm-3m; r²SCANh puts this form 136 meV per atom lower than hcp Co) and F₂ molecules.", "Magnetism: antiferromagnetic, with no net moment. Spins are opposed in all of the Co–Co pairs at 4.05 Å and in none at 5.72 Å. The spins form alternating (111) layers, 2.3 Å apart. The pairs that F bridges at over 140° are Co–F–Co at 4.05 Å (180°), all opposed. The moments within atomic spheres, whose radii are about 0.4 of each atom's shortest bond and so grow with it, are Co ±2.62 μB. This order is the lowest that a search in r²SCAN found from 17 collinear starts. When r²SCAN's parallel spins are started again from other bonds or larger moments, they lead to a lower state than before, on which r²SCANh wasn't run. So a lower state may have been missed, and no energy between orders is given.", "r²SCANh began from r²SCAN's result, and ran on a coarser k-mesh. r²SCAN makes this crystal a metal, unlike r²SCANh, so it can't correct the energy for that mesh, which may leave it off by a few meV per atom.", "r²SCAN had relaxed the crystal to 13.30 Å³ per atom.", "Band gap (r²SCANh): 3.79 eV, indirect. The least direct gap is 3.82 eV. That is in the zone of the magnetic cell, which is twice as large as the crystal's primitive cell and folds its bands. That is from a start with the d or f orbitals filled another way, which ends 181 meV per atom below the usual start, with no atom moved. On this structure r²SCAN has no gap."], "on_the_method": {"caveats": ["This order is the lowest that a search in r²SCAN found from 17 collinear starts. When r²SCAN's parallel spins are started again from other bonds or larger moments, they lead to a lower state than before, on which r²SCANh wasn't run. So a lower state may have been missed, and no energy between orders is given."]}}, "run_times": {"this_calculation": ["r²SCAN single point, 33 runs: from 1 s (5 atoms, 7×7×7 k-mesh, light settings) to 68 s (10 atoms, 648 k-points, spin-polarised) on 4 vCPUs (AMD EPYC), summing to 6.1 min.", "r²SCAN single point, 2 runs (spin-polarised): 10 s (10 atoms, 9×9×9 k-mesh) and 12 s (5 atoms, 1,296 k-points) on 16 vCPUs (AMD EPYC).", "r²SCAN relaxation, 3 runs (spin-polarised): from 21 s (5 atoms, 9×9×9 k-mesh, 5 steps) to 34 s (10 atoms, 4×4×4 k-mesh, 7 steps) on 4 vCPUs (AMD EPYC), summing to 88 s.", "r²SCAN relaxation, 6 runs (spin-polarised): from 19 s (5 atoms, 1,296 k-points, 4 steps) to 89 s (10 atoms, 4×4×4 k-mesh, 11 steps) on 16 vCPUs, summing to 4.2 min.", "r²SCANh single point, 6 runs (spin-polarised): from 27 s (10 atoms, 4×4×4 k-mesh) to 3.1 min (10 atoms, 5×5×5 k-mesh) on 16 vCPUs, summing to 7.2 min.", "PBEsol+U single point, 12 runs (spin-polarised): from 2 s (10 atoms, 25 k-points) to 5 s (10 atoms, 16 k-points) on 4 vCPUs (AMD EPYC), summing to 33 s.", "PBEsol+U search for the lowest filling of the orbitals, 3 runs (spin-polarised, light settings): from 6 s (10 atoms, 25 k-points) to 28 s (10 atoms, 16 k-points) on 4 vCPUs (AMD EPYC), summing to 43 s.", "r²SCANh relaxation, 2 runs (spin-polarised): 81 s (10 atoms, 4×4×4 k-mesh, 4 steps) and 2.6 min (5 atoms, 128 k-points, 5 steps) on 16 vCPUs (AMD EPYC).", "r²SCAN single point with band energies (10 atoms, 9×9×9 k-mesh, bands at 189 k-points, spin-polarised): 18 s on 16 vCPUs (AMD EPYC).", "r²SCANh single point with band energies (10 atoms, 5×5×5 k-mesh, bands at 5 k-points, spin-polarised): 3.5 min on 16 vCPUs (AMD EPYC).", "Together these used 5.8 vCPU-hours."]}}